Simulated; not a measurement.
{"formula": "ZrZn5", "space_group": "Cmmm", "property": "Bader charges", "method": {"name": "r²SCAN, with Bader's analysis of the density", "program": "our DFT code", "known_error": "In our tests on over 100 crystals, our DFT code's and VASP's mean charges of an element differed by 0.01 e in the median, and by about 0.3 e at most, in perchlorates, where our DFT code's match a calculation with all the electrons."}, "notes": ["Sites are numbered by element in the order of the structure's list, and are given only where an element's atoms differ by 0.05 e or more.", "A Bader charge is not an oxidation state: in a salt it's usually smaller, and in an alloy it also counts how the atoms share the space.", "Our own script averages the atoms' charges, and gives any maximum of the density on a bond between two like atoms of a non-metal or metalloid to those atoms.", "Electrons between the atoms, as in an electride, count as an atom's unless the density has a maximum there."], "structure": {"cell": {"a": 4.026, "b": 11.308, "c": 4.122}, "sites": [["Zr", "2a", 0, 0, 0], ["Zn", "2c", 0.5, 0, 0.5], ["Zn", "4i", 0, 0.3185, 0], ["Zn", "4j", 0, 0.1671, 0.5]], "relaxed_in": "r²SCAN", "starting_structure": "a calculated one from the Alexandria database"}, "values": {"mean_charges_e": {"Zr": 1.33, "Zn": -0.27}, "charges_of_unlike_sites_e": {"Zn1": -0.35, "Zn2": -0.26, "Zn3": -0.23}, "mean_basin_volumes_Å3": {"Zr": 15.0, "Zn": 15.8}}, "ground_state": {"method": "r²SCAN", "program": "our DFT code", "energy_above_hull_meV_per_atom": 61, "magnetic_order": "none"}, "run_times": {"this_property": ["Our DFT code, r²SCAN single point with Bader charges (6 atoms, 900 k-points): 25 s on 4 vCPUs (AMD EPYC)."]}}